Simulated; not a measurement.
{"formula": "Ta4NbSn", "space_group": "C2/m", "property": "Mössbauer parameters", "of": {"nucleus": "119Sn"}, "method": {"name": "r²SCAN", "program": "dft", "known_error": "In our tests its isomer shifts missed 27 measured ones by 0.12 mm/s on average, and its splittings were typically a quarter off, and too large for tin(II)."}, "notes": ["The parameters are for atoms at rest. Velocities are for the γ ray of 23.87 keV. The splitting has the sign of eQVzz, for the excited level's tabulated quadrupole moment Q of −132 mb (Stone, IAEA, INDC(NDS)-0833, 2021).", "The isomer shift is against CaSnO₃ or SnO₂, from the density at the nucleus by a straight line that is fitted to the measured shifts of 27 sites. How well it ranks similar crystals hasn't been tested.", "Spin–orbit coupling is left out, which can move the gradients at and beside Ta and Sn. In our tests it moved some heavy elements' by next to nothing, and Bi's in Bi₂Se₃ by over half."], "values": {"sites": {"Sn": {"isomer_shift_mm_per_s": 1.39, "quadrupole_splitting_mm_per_s": 0.29, "Vzz_1e21_V_per_m2": -3.39, "asymmetry": 0.41, "Vzz_axis": "at 45° to its shortest bond (to Ta)"}}}, "structure": {"cell": {"a": 10.482, "b": 3.552, "c": 6.285, "beta": 107.14}, "sites": [["Ta", "4i", 0.3282, 0, 0.6792], ["Ta", "4i", 0.3349, 0, 0.159], ["Nb", "2a", 0, 0, 0], ["Sn", "2c", 0, 0, 0.5]], "relaxed_in": "r²SCAN", "starting_structure": "a calculated one from the Alexandria database"}, "ground_state": {"method": "r²SCAN", "program": "dft", "energy_above_hull_meV_per_atom": 93, "magnetic_order": "none"}, "notes_on_the_results": {"notes": ["By Löwdin's projections, Sn's valence shell holds 1.26 s and 3.12 p electrons, of which the p orbital along the axis of Vzz holds 1.06 electrons, and the two across it 1.03 each on average. These counts move charge from anions to cations, so they compare only between sites with like neighbours, and to about 0.03 electron. In our tests an imbalance of under 0.2 electron followed the gradient poorly. In a few test crystals an s electron was worth about +3.6 mm/s of shift, and a p electron −0.4."]}, "run_times": {"this_property": ["r²SCAN single point with electric field gradients, 2 runs (6 atoms): 13 s (1,800 k-points) and 25 s (3,888 k-points) on 16 vCPUs (AMD EPYC).", "r²SCAN single point (6 atoms, 784 k-points): 18 s on 4 vCPUs (AMD EPYC).", "Together these used 11 vCPU-minutes."]}}